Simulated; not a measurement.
{"step": "HCOOH* → COOH* + H*", "covered_by": "CO*, 10 in the cell, or 9.0 a nm²", "face": "Mo(321)", "about": "Part of a network of reactions for the thermal atomic layer deposition of Mo on itself. The slab was cut from the crystal at rev-vdW-DF2's lattice (a = 3.149 Å), and is 8.2 Å thick, with its lowest 45% of atoms held. It has narrow (110) terraces, between close-packed steps. In rev-vdW-DF2's tests of this slab with Cl, CO and an adatom, a finer k-mesh than the energies' moved an energy of adsorption by up to 0.02 eV (0.9%), a wider cell (where the site was the same) by 0.010 eV (0.5%), and more held layers by 0.007 eV (0.4%), where the percentages are of those energies' mean size.", "method": "Plane-wave PAW DFT in our DFT code. rev-vdW-DF2 made the structures and vibrations, from starts that learned potentials proposed, and r²SCAN+rVV10, optB88-vdW and RPBE are single points on those structures. optB88-vdW is close kin to rev-vdW-DF2, so their agreement shows little. RPBE has no dispersion, so it binds large fragments too weakly, to the slab and to each other. A star marks what is adsorbed. Energies are electronic, with no zero-point energy unless they say so. PET-MAD ran with D3 dispersion. The slab is Mo66, with its lowest 30 atoms held, in a cell of 1.11 nm² by 25 Å, with a dipole correction. Its k-mesh is 2×2 shifted for structures and 3×3 for energies, which are extrapolated from a Gaussian smearing of 0.2 eV. Each energy had a search for lower electronic states. rev-vdW-DF2's also tested for a magnet, and the other methods have spin only where it found one. In a bond or a structure the slab's atoms are marked (s) and the layer's (l), and z is from the slab's highest atom under the layer alone. Atoms count as bonded within 1.22 times the sum of their covalent radii plus 0.1 Å, and hollows of different stacking aren't told apart. Wavenumbers are with the slab held still, so by the reduced mass the stretch of a bond to one of its atoms is too low, by up to about half where that atom is much the lighter. The layer is held still too, so the stretch of a heavy atom's bond to one of its light atoms can be several times too low. The layer's copies are spectators, and whatever the equation names is added to them. Every structure has that same count, which stay whole on the slab but are arranged anew, and its energy is taken against the layer alone, as its own search arranged it, which needn't be the lowest way. What is added can squeeze the spectators into the rest of a small cell, which can cost more than on a wide face at this coverage. Only a metal atom that is added, bare or in a complex, may bond to spectators, and not if one of its ligands is their like. Any other bond to one counts as another species, and so as another step. Whether such a layer would form, or last at a process's temperature, isn't tested here. Each reactant and product is at its lowest found, in a cell of its own with the whole layer.", "the_layer_alone_in_rev-vdW-DF2": {"copies_by_their_bonds": {"C to 4 Mo; O to 1 Mo": 3, "C to 3 Mo; O to 2 Mo": 2, "C to 1 Mo": 2, "C to 2 Mo; O to 1 Mo": 1, "C to 3 Mo": 1, "C to 3 Mo; O to 1 Mo": 1}}, "search": "The learned potential PET-MAD began 18 scans and 40 guesses with the bonds half made, tried tops in 64 further arrangements of the spectators, and refined the lowest. DFT tried 2 of its lowest paths, and a lower one may exist. Moves between sites, of the spectators too, are taken to be faster than the step.", "known_errors": ["Against 15 barriers of small molecules on Ru, Rh, Ir and NiAl, derived from measurements (three are those of functionals that match molecular beams, one of them RPBE), the mean absolute error was 0.41 eV (46% of the mean size) in rev-vdW-DF2, 0.50 (55%) in r²SCAN+rVV10, 0.35 (39%) in optB88-vdW and 0.16 (18%) in RPBE. On average rev-vdW-DF2 put the 7 from the gas 0.56 eV (77%) too low, the 5 splittings on the surface 0.29 eV (31%) too low and the 3 recombinations 0.28 eV (22%) too high. In rev-vdW-DF2, 29 differences between them of over 0.2 eV (0.87 on average) were 58% off, and 86% had the right sign. So rev-vdW-DF2 missed our pass mark (0.2 eV and 25%, with differences under 50% off and 85% right in sign). RPBE met it. Trends between faces are barely tested. No measured case had a halogen, a precursor or a large ligand, or was on Mo or a silicide.", "That check is of clean faces. Among spectators only two values were checked, water's binding among O on Ru and CO's barrier to burning among O on Rh (with 0.44 of a layer, against the measured 0.5), and the mean absolute error was 0.18 eV (20% of the mean size) in rev-vdW-DF2, 0.33 (37%) in r²SCAN+rVV10, 0.18 (21%) in optB88-vdW and 0.27 (30%) in RPBE. These are too few for a pass.", "A lower arrangement may exist. A fragment that is no step's reactant has seldom had such a start.", "Of 161 random states and tops on covered faces, a search twice as long from another seed found one lower by over 0.1 eV for 29 (18%), by 1.12 eV at most, and only a higher one for 25. It found one for 1 of the 2 that had none.", "In 14 random cases with no spin in the narrower cells, VASP's r²SCAN+rVV10 gave the saddles' heights over their two ends within 0.008 eV of this program's on average (1.0% of their mean size), and 0.04 eV at worst."], "outcome": "The top is a saddle that was converged on DFT's forces, with a negative curvature along its mode. DFT relaxations from its two sides gave the structures before and after it. Those could stop at 0.05 eV/Å, so either may be a shelf and no true minimum.", "top_above_the_reactants_eV": {"covered": {"rev-vdW-DF2": 0.59, "r²SCAN+rVV10": 0.59, "optB88-vdW": 0.53, "RPBE": 0.36, "range": "0.23 eV, 44% of their mean size (0.06 eV without RPBE)"}, "clean": {"rev-vdW-DF2": 0.31, "r²SCAN+rVV10": 0.3, "optB88-vdW": 0.37, "RPBE": 0.45}}, "top_above_the_free_molecule_eV": {"covered": {"r²SCAN+rVV10": -0.79, "optB88-vdW": -0.7, "RPBE": 0.34, "signs": "differ, but only by RPBE's"}, "clean": {"rev-vdW-DF2": -1.45, "r²SCAN+rVV10": -1.75, "optB88-vdW": -1.39, "RPBE": -0.62}}, "top_above_the_products_eV": {"covered": {"rev-vdW-DF2": 0.92, "r²SCAN+rVV10": 0.91, "optB88-vdW": 0.88, "RPBE": 0.7, "range": "0.22 eV, 26% of their mean size (0.04 eV without RPBE)"}, "clean": {"rev-vdW-DF2": 0.91, "r²SCAN+rVV10": 0.98, "optB88-vdW": 0.95, "RPBE": 0.98}}, "reaction_energy_eV": {"covered": {"rev-vdW-DF2": -0.33, "r²SCAN+rVV10": -0.33, "optB88-vdW": -0.35, "RPBE": -0.34, "range": "0.02 eV, 6% of their mean size (0.02 eV without RPBE)", "signs": "agree"}, "clean": {"rev-vdW-DF2": -0.6, "r²SCAN+rVV10": -0.69, "optB88-vdW": -0.58, "RPBE": -0.54}}, "rise_of_the_top_from_the_clean_face_eV": {"r²SCAN+rVV10": 0.96, "optB88-vdW": 0.7, "RPBE": 0.95, "signs": "agree"}, "rates": {"about": "By transition-state theory, at kT/h over the highest in free energy of the top and the two sides, with no tunnelling, diffusion or count of equivalent paths. Where two fragments meet, a constant is per site, and is to be multiplied by both coverages. The adsorbate's atoms vibrate harmonically on a rigid slab, with imaginary modes and those under 50 cm⁻¹ raised to that, which understates the entropy of what is loosely bound. They leave out the layer's own vibrations and the entropy of its arrangements.", "°C": [200, 300, 400], "forward": {"rev-vdW-DF2_zero_point_change_to_the_top_eV": -0.12, "rev-vdW-DF2_prefactor_over_the_top_at_300_°C_per_s": "1.7e+12", "log10_rate_constant_per_s": {"rev-vdW-DF2": [7.2, 8.1, 8.8], "r²SCAN+rVV10": [7.2, 8.1, 8.8], "optB88-vdW": [7.8, 8.6, 9.2], "RPBE": [9.6, 10.1, 10.5], "range": [2.4, 2.0, 1.7], "range_without_RPBE": [0.6, 0.5, 0.4]}}, "backward": {"rev-vdW-DF2_zero_point_change_to_the_top_eV": -0.03, "rev-vdW-DF2_prefactor_over_the_top_at_300_°C_per_s": "7.6e+12", "log10_rate_constant_per_s": {"rev-vdW-DF2": [3.4, 5.1, 6.3], "r²SCAN+rVV10": [3.4, 5.1, 6.3], "optB88-vdW": [3.8, 5.4, 6.6], "RPBE": [5.7, 7.0, 7.9], "range": [2.3, 1.9, 1.6], "range_without_RPBE": [0.4, 0.3, 0.3]}}, "from_the_gas": {"about": "Of an ideal gas that is trapped at every collision, and then either leaves or takes this step, on 15 sites a nm². It assumes a free way to where the path begins, which may be a ready hole in the layer, so the real chance may be orders of magnitude lower.", "collisions_per_site_and_s_at_10_Pa": [12000.0, 11000.0, 10000.0], "log10_chance_per_collision_if_the_way_in_is_free": {"rev-vdW-DF2": [0.0, 0.0, 0.0], "r²SCAN+rVV10": [0.0, 0.0, 0.0], "optB88-vdW": [0.0, 0.0, -0.1], "RPBE": [-7.9, -7.3, -6.9], "range": [7.9, 7.3, 6.9], "range_without_RPBE": [0.0, 0.0, 0.1]}}}, "in_rev-vdW-DF2": {"apart": {"HCOOH*": "O to 2 Mo", "H*": "H to 3 Mo", "COOH*": "O to 2 Mo; C to 2 Mo"}, "along_the_path": {"before": {"eV_against_the_top_on_the_structures_mesh": -0.23, "parting_C2–H3_Å": 1.17, "bonded": "O to 2 Mo; C to 2 Mo; H to 1 Mo"}, "top": {"eV_against_the_top_on_the_structures_mesh": 0.0, "parting_C2–H3_Å": 1.37, "bonded": "O to 2 Mo; C to 2 Mo; H to 1 Mo"}, "after": {"eV_against_the_top_on_the_structures_mesh": -0.33, "parting_C2–H3_Å": 2.21, "bonded": "O to 2 Mo; C to 2 Mo; H to 3 Mo"}}, "at_the_top": {"bonds_to_the_slab_Å": {"O1–Mo(s)": [2.15, 2.23], "C2–Mo(s)": [2.18, 2.57], "H3–Mo(s)": [1.82]}, "own_bonds_Å": {"O1–C2": 1.35, "C2–H3": 1.37, "C2–O4": 1.33, "O4–H5": 0.99}, "bader_charge_e": -0.64, "bader_charges_e": {"O1": -1.08, "C2": 0.95, "H3": -0.06, "O4": -1.07, "H5": 0.62}, "work_function_eV": {"the_layer_alone": 5.98, "with_it": 5.93}, "wavenumbers_cm-1": "229i 137 186 243 320 395 560 564 712 929 1025 1228 1323 1640 3385", "to_the_nearest_spectators_Å": ["H5–O(l) 1.98", "H5–O(l) 2.34", "H3–C(l) 2.40"], "structure_Å": "O1 0.00 0.00 1.39; C2 -0.87 -1.00 1.13; H3 -2.02 -0.37 0.70; O4 -1.10 -1.75 2.19; H5 -1.77 -2.45 1.98; Mo(s) -0.41 1.47 -0.25; Mo(s) 1.24 -0.59 -0.26; Mo(s) -1.62 -1.10 -0.91; O(l) -3.51 -2.68 1.06; O(l) -1.53 -4.55 0.98; C(l) -3.37 1.61 0.80"}}, "doubts": ["The barrier to getting through the layer from the gas has no estimate here, and may be what limits this step."], "notes_on_the_results": {"doubts": ["HCOOH*, with the layer, moves an atom of the slab by about 0.76 Å, so it doesn't simply lie on the face as that was cut."]}, "run_times": ["a search for a fragment's layers with the learned potential PET-MAD (110 atoms): 4,876 s on 16 vCPUs (AMD EPYC).", "anneals by molecular dynamics, and relaxations with a learned potential, and not DFT (86 atoms): 76 s on one shared H100.", "relaxations with a learned potential, and not DFT (86 atoms): 1 s on one shared H100.", "rev-vdW-DF2 relaxation of a slab in our DFT code, 5 runs (86 atoms): 159 to 327 s each on 16 vCPUs (AMD EPYC).", "rev-vdW-DF2 single point on a slab in our DFT code, with a search for lower electronic states, 3 runs (86 to 91 atoms): 34 to 907 s each on 16 vCPUs (AMD EPYC, Intel Xeon).", "a search for a fragment's poses with the learned potential PET-MAD (71 atoms): 361 s on 16 vCPUs (Intel Xeon).", "a search for a step's saddles with the learned potential PET-MAD, 2 runs (71 to 91 atoms): 384 to 1,768 s each on 16 vCPUs (AMD EPYC).", "a search for a fragment's poses among spectators with the learned potential PET-MAD (91 atoms): 726 s on 16 vCPUs (AMD EPYC).", "rev-vdW-DF2 search for a saddle and its ends in our DFT code, with the learned potential PET-MAD choosing the steps (91 atoms): 758 s on 16 vCPUs (AMD EPYC).", "r²SCAN+rVV10 single point on a slab in our DFT code, with a search for lower electronic states, 2 runs (86 to 91 atoms): 139 to 206 s each on 16 vCPUs (AMD EPYC).", "optB88-vdW single point on a slab in our DFT code, with a search for lower electronic states, 2 runs (86 to 91 atoms): 82 to 91 s each on 16 vCPUs (AMD EPYC).", "RPBE single point on a slab in our DFT code, with a search for lower electronic states, 2 runs (86 to 91 atoms): 65 to 72 s each on 16 vCPUs (AMD EPYC, Intel Xeon).", "rev-vdW-DF2 force constants of an adsorbate by finite differences in our DFT code (91 atoms): 1,057 s on 16 vCPUs (Intel Xeon)."]}